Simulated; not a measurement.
{"material": "amorphous Hf₈₉Y₁₁ oxide", "nominal_atomic_percent": {"Hf": 30.22, "O": 66.04, "Y": 3.74}, "how_its_cells_were_made": "The learned potential PET-MAD-S 1.6 cooled 6 melts of about 101 atoms (starting temperature 4300 to 4500 K) at 96 to 280 K/ps, with its pressure corrected to DFT's, to 45% of their starting temperature, and then to 300 K in a few ps. VASP, in r²SCAN+rVV10 without spin, then relaxed each glass's atoms and volume at 0 K. Springs kept the hot anions from pairing. So fast a quench leaves more disorder than a real glass has, and the composition may really crystallise or unmix.", "cell": "Number 2 of 6. One cell's values scatter about the glass's.", "atoms_in_the_cell": {"Hf": 30, "O": 66, "Y": 4}, "structure": {"method": "A learned potential's quench, last relaxed in r²SCAN+rVV10 by our DFT code.", "cubic_cell_side_angstrom": 10.803, "positions_angstrom": {"Hf": [[3.88, 0.69, 4.32], [6.08, 3.83, 2.85], [0.97, 2.78, 4.62], [10.39, 10.23, 5.38], [7.49, 6.79, 8.33], [10.39, 9.26, 8.56], [8.57, 4.75, 4.97], [5.77, 6.34, 5.57], [7.48, 0.58, 9.34], [3.43, 3.14, 6.45], [6.4, 0.55, 2.44], [5.67, 6.23, 0.16], [4.25, 0.24, 0.08], [2.46, 0.34, 7.67], [0.53, 5.94, 6.21], [2.34, 8.46, 5.84], [3.07, 5.24, 4.12], [0.04, 4.24, 1.59], [7.95, 3.64, 10.78], [0.14, 7.29, 3.04], [1.39, 10.29, 2.27], [5.0, 8.72, 8.73], [10.73, 6.22, 9.77], [3.4, 5.79, 8.47], [4.87, 8.49, 3.08], [9.05, 2.14, 2.94], [6.62, 2.13, 6.11], [7.02, 9.69, 5.87], [2.46, 7.66, 0.18], [4.7, 2.94, 9.4]], "O": [[6.67, 2.47, 9.7], [3.09, 3.85, 8.28], [1.45, 4.41, 3.16], [9.38, 7.71, 2.03], [0.32, 8.22, 6.72], [1.99, 8.42, 1.98], [8.7, 9.26, 5.15], [10.08, 1.4, 4.92], [0.96, 10.79, 8.95], [6.61, 9.2, 2.49], [4.09, 7.18, 9.76], [1.56, 10.3, 6.03], [4.41, 10.48, 2.23], [9.5, 2.62, 0.95], [9.83, 10.73, 7.25], [5.52, 10.59, 9.18], [3.97, 1.12, 6.27], [7.43, 2.82, 4.27], [6.01, 8.26, 4.95], [3.56, 9.44, 4.44], [0.38, 9.21, 3.79], [2.3, 0.69, 0.88], [4.19, 4.49, 2.55], [6.8, 8.73, 7.62], [0.28, 2.34, 2.74], [3.51, 9.29, 7.41], [3.42, 9.35, 10.29], [9.3, 7.44, 8.85], [1.34, 3.28, 0.43], [7.21, 2.47, 1.76], [5.03, 2.0, 3.17], [6.68, 0.16, 0.48], [4.61, 4.8, 10.06], [9.16, 1.98, 9.28], [3.05, 2.78, 4.42], [0.73, 8.21, 9.98], [6.76, 5.32, 4.08], [4.54, 4.65, 5.54], [6.75, 4.88, 1.23], [1.98, 0.8, 3.66], [4.26, 6.83, 4.2], [9.62, 4.92, 10.79], [7.28, 0.65, 7.21], [6.53, 7.76, 9.98], [9.97, 6.31, 4.67], [4.51, 7.29, 1.46], [1.96, 4.51, 5.75], [2.42, 6.74, 7.02], [5.24, 6.64, 7.58], [9.25, 4.25, 3.06], [3.46, 1.31, 9.15], [8.36, 0.29, 2.82], [1.95, 5.97, 9.85], [6.09, 0.35, 4.76], [5.33, 2.96, 7.37], [10.55, 10.58, 1.27], [4.51, 2.24, 0.51], [1.5, 2.06, 6.74], [8.92, 10.03, 9.8], [1.71, 6.89, 4.55], [10.39, 3.95, 5.64], [10.77, 5.32, 8.01], [7.67, 6.08, 6.41], [0.73, 6.21, 1.31], [8.1, 3.33, 6.61], [7.26, 5.24, 9.52]], "Y": [[2.87, 2.71, 1.92], [9.92, 2.26, 7.23], [0.27, 1.37, 10.65], [8.55, 9.44, 1.24]]}}, "density": {"method": "The volume that VASP's r²SCAN+rVV10 gave after the learned potential's quench.", "known_error": "It was 4% from the measured density (root mean square) in 45 oxide glasses and dense films.", "g_per_cm3": 8.91}, "thermal_conductivity": {"method": "Calculated by the harmonic theory of Allen and Feldman, in r²SCAN+rVV10 without spin, by our plane-wave PAW DFT code. That relaxed the cell's atoms again at its volume, to 0.003 eV/Å, and found its force constants by perturbation theory, at 500 eV and Γ. They were interpolated to 4×4×4 wavevectors, with the long-ranged forces of the Born charges. A mode's diffusivity sums its couplings to the others by the heat flux, and we gave that sum's delta function a Gaussian's standard deviation of 1.1 meV, which is four spacings of the lower half of the modes. The modes have Bose–Einstein statistics, and the structure is frozen at every temperature. Anharmonicity, the long free paths of sound waves, any electrons' heat and a film's interfaces are left out.", "known_error": "It usually reads low, and it failed its check on films. For about 55 bulk oxide glasses at room temperature, it gave a median 0.8 of the measured value, and 0.65 to 1.1 for eight in ten. About a quarter of those were measured as diffusivities, which we multiplied by our own heat capacities. For 19 oxide and nitride films the median was 0.8 too, but that range was 0.5 to 1.6, and it predicted the changes between one laboratory's films no better than assuming none. In–Zn and In–Ga–Zn oxides read 0.45 to 0.75, and no oxide of Hf or Zr could be checked. Other temperatures are nearly unchecked, and the cold values can be much lower still, as Si₃N₄'s was at 100 K.", "at_300_k_w_per_m_k": 0.837, "along_x_y_and_z_at_300_k_w_per_m_k": [0.844, 0.854, 0.813], "by_temperature_w_per_m_k": {"100 K": 0.414, "150 K": 0.57, "200 K": 0.689, "250 K": 0.775, "300 K": 0.837, "400 K": 0.915, "500 K": 0.958, "600 K": 0.984}}, "dielectric_response": {"method": "Perturbation theory in r²SCAN+rVV10 by our DFT code, on a shifted 2×2×2 mesh, with the ions' part from the harmonic modes at Γ. One soft mode can dominate that part in a cell.", "known_error": "These weren't themselves checked against measurements. In 356 oxide cells both constants were a median 2% above those of a method in VASP, whose static constant erred by about 25% against measured oxides. That one was 1.6 to 1.8 times too high for five of nine films with much La or Zr, and only 0.4 to 0.6 of the four highest measured constants, those of Nb₂O₅, SrTa₂O₆, LaLuO₃ and a bismuth borate.", "electronic_dielectric_constant": 4.3, "static_dielectric_constant": 21.0, "mean_born_charges_e": {"Hf": 4.94, "O": -2.48, "Y": 3.88}}, "notes_on_the_results": {"remarks": ["1 of the 6 melts showed Bragg peaks at first, and ended amorphous only when cooled again, faster."]}, "run_times": ["r²SCAN+rVV10 relaxation, perturbation theory with a field and Allen–Feldman sums in our DFT code (100 atoms): 983 s on 16 vCPUs (AMD EPYC)."]}